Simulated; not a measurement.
{"material": "amorphous GeTe", "nominal_atomic_percent": {"Ge": 50.0, "Te": 50.0}, "how_its_cells_were_made": "A learned potential (a NEP) cooled 6 melts of about 100 atoms (starting temperature 1200 K) at 0.7 to 2.1 K/ps, under 0.3 GPa, and another, PET-MAD, annealed them. VASP, in r²SCAN+rVV10 without spin, then relaxed each glass's atoms and volume at 0 K. The melts were cooled under a load, which was chosen to bring six trial glasses near their measured densities. So fast a quench leaves more disorder than a real glass has, and the composition may really crystallise or unmix.", "cells": 6, "density": {"method": "The volume that VASP's r²SCAN+rVV10 gave after the learned potential's quench.", "known_error": "It was about 4% under the measured density in 32 chalcogenide glasses and films.", "g_per_cm3": 5.53}, "thermal_conductivity": {"method": "Calculated by the harmonic theory of Allen and Feldman, in r²SCAN+rVV10 without spin, by our plane-wave PAW DFT code. That relaxed each cell's atoms again at its volume, to 0.003 eV/Å, and found its force constants by perturbation theory, at 300 eV and Γ. They were interpolated to 4×4×4 wavevectors. The long-ranged forces of the Born charges are left out in every cell, where the filled and empty levels at that k-point, which may be a defect's, lie within 0.5 eV, and the levels there are smeared by 0.05 eV. A mode's diffusivity sums its couplings to the others by the heat flux, and we gave that sum's delta function a Gaussian's standard deviation of 0.32 to 0.33 meV, which is four spacings of the lower half of the modes. The modes have Bose–Einstein statistics, and the structure is frozen at every temperature. Anharmonicity, the long free paths of sound waves, any electrons' heat and a film's interfaces are left out.", "known_error": "It usually reads low, and it failed its check on changes. For about 35 chalcogenide glasses and films at room temperature, it gave a median of about 0.75 of the measured value, and 0.6 to 1.15 for eight in ten. Most bulk selenides read about 0.7, as did Ge₂Sb₂Te₅, the best-measured film, while one laboratory's films and two Te-rich glasses mostly read high. It followed the changes among bulk Ge–Ga–Se glasses, but among like tellurides it did worse than assuming none. Other temperatures are unchecked, and many such glasses soften or crystallise below 600 K.", "numerical_tests": "In tests on about ten chalcogenide cells, another k-point moved the value at 300 K by up to 4%, and the recommended 500 eV by about 1% at most. Leaving out the Born charges' forces lowered it by 2 to 6%. VASP's force constants, with our own sum, gave 7% more in one cell. Twice the atoms moved GeSe₂'s by −1 ± 3%.", "at_300_k_w_per_m_k": 0.174, "its_standard_error_over_the_cells": 0.004, "by_cell_at_300_k_w_per_m_k": {"1": 0.162, "2": 0.17, "3": 0.185, "4": 0.182, "5": 0.17, "6": 0.178}, "thermal_diffusivity_at_300_k_mm2_per_s": 0.131, "by_temperature_w_per_m_k": {"100 K": 0.161, "150 K": 0.169, "200 K": 0.172, "250 K": 0.173, "300 K": 0.174, "400 K": 0.175, "500 K": 0.176, "600 K": 0.176}}, "minimum_thermal_conductivity": {"method": "Cahill and Pohl's formula, for comparison, with the speeds of sound from Voigt's averages of VASP's r²SCAN+rVV10 elastic constants. For those a learned potential proposed how the ions follow a strain.", "known_error": "It reads high. For about 35 chalcogenides, the value at 300 K was a median 1.3 times the measured one, and 1.1 to 2.1 for eight in ten. Such cells' Young's moduli average about 14% under the measured ones, so the speeds are probably a little low.", "longitudinal_and_transverse_speeds_km_per_s": [2.62, 1.45], "at_300_k_w_per_m_k": 0.31, "at_high_temperature_w_per_m_k": 0.32}, "thermodynamics": {"method": "Our harmonic sums over the same r²SCAN+rVV10 modes of our DFT code, at constant volume.", "known_error": "They weren't checked against measurements. They leave out anharmonicity, expansion, the glass transition and the configurational entropy.", "heat_capacity_j_per_g_k": {"100 K": 0.195, "150 K": 0.221, "200 K": 0.232, "250 K": 0.238, "300 K": 0.241, "400 K": 0.245, "500 K": 0.246, "600 K": 0.247}, "vibrational_entropy_at_300_k_j_per_k_and_mole_of_atoms": 45.2, "zero_point_energy_mev_per_atom": 21.2}, "vibrations": {"method": "Our sums over the same harmonic r²SCAN+rVV10 modes and Allen–Feldman diffusivities of our DFT code, with the cells pooled. A participation ratio is 1 where all atoms share a mode's energy equally.", "known_error": "They weren't checked against measurements. In four cells of various glasses, VASP's wavenumbers agreed within about 5 cm⁻¹ (root mean square). So small a cell describes the lowest band poorly, and overstates a localised mode's participation ratio.", "columns": ["per cent of the modes", "their mean diffusivity in mm²/s", "per cent of the conductivity at 300 K", "their mean participation ratio at Γ"], "by_wavenumber_per_cm": {"0 to 20": [1.9, 0.604, 9.0, 0.37], "20 to 40": [9.0, 0.32, 22.8, 0.44], "40 to 60": [14.0, 0.222, 24.4, 0.49], "60 to 80": [15.1, 0.171, 20.2, 0.49], "80 to 100": [10.1, 0.111, 8.8, 0.39], "100 to 120": [6.3, 0.065, 3.2, 0.24], "120 to 140": [7.3, 0.064, 3.6, 0.25], "140 to 160": [8.0, 0.047, 2.9, 0.21], "160 to 180": [9.2, 0.038, 2.6, 0.21], "180 to 200": [7.5, 0.027, 1.5, 0.15], "200 to 220": [5.6, 0.016, 0.7, 0.1], "220 to 240": [4.1, 0.009, 0.3, 0.06], "240 to 260": [1.4, 0.003, 0.0, 0.04], "260 to 280": [0.3, 0.0, 0.0, 0.04], "280 to 300": [0.1, 0.0, 0.0, 0.03]}}, "notes_on_the_results": {"remarks": ["1 of the 6 melts showed Bragg peaks at first, and ended amorphous only when cooled again, faster."]}, "run_times": ["melt and quench on a learned NEP in LAMMPS, and an anneal on PET-MAD-S 1.6, 6 runs (100 atoms): 951 to 1,699 s each on 4 vCPUs (AMD EPYC).", "r²SCAN+rVV10 relaxation, perturbation theory and Allen–Feldman sums in our DFT code, 6 runs (100 atoms): 965 to 1,101 s each on 16 vCPUs (AMD EPYC)."]}